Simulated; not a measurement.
{"property": "migration barrier of a dopant or an impurity", "host": "Ag", "host_structure": "fcc", "guest": "He", "defect": "interstitial He", "definition": "The highest point of the lowest path that was found on which the guest can travel without end in at least one direction, counted from the defect's lowest form (a form is a relaxed local minimum). As for diffusion in equilibrium, the path needn't pass through that form, though a guest that starts there has to get out of it first. The guest may take a host atom's site while that atom stays beside it (within 3.3 Å for the lowest form, unless the path has a lower one, and about 4.7 Å on the way). It leaves out the energy to form the defect, and any trapping at others.", "method": "Plane-wave PAW DFT in our DFT code, on the host's r²SCAN lattice, with the supercell fixed and all atoms free. Forms were relaxed from many starts and joined by climbing-image elastic bands, in r²SCAN at 420 eV, in 108 sites with 2×2×2 k-points. In all it took 7 relaxations and 7 bands in r²SCAN. r²SCAN's barrier is from single points on the deciding structures, at 520 eV with 4×4×4 k-points. It has no spin polarisation. There is no zero-point, thermal, spin–orbit or added dispersion term.", "known_errors": "r²SCAN missed 13 measured barriers of H, C, N and O in elemental metals by 0.18 eV on average (at worst 0.60 too high). No compound was checked. The search can miss a lower form or path. A second one, with other random starts and twice the effort, moved 3 of 97 barriers by over 0.1 eV. VASP, on the same structures, came within 0.02 eV of 18 r²SCAN barriers of closed-shell defects in hosts with a gap, on average, and 0.11 at worst.", "migration_barrier_eV": {"r2SCAN": 0.14}, "r2SCAN_barrier_is_for_travel": "in all three dimensions", "directions": {"about": "These are r²SCAN's as relaxed, and those by extent count from form A. Directions and planes are in the conventional cell, and stand for their equivalents, which together may span more dimensions than one path does. All but the lowest had a lighter search, and so are upper bounds.", "r2SCAN_barriers_by_extent_of_travel_eV": {"in all three dimensions": 0.18}}, "path": {"about": "Structures and energies here are r²SCAN's as relaxed, before the final single points, and energies count from form A. A letter stands for all of a form's copies by symmetry, and a hop may be taken either way. Up to five of the lowest forms are listed, with those on the path. Other atoms than those named may lie well off their sites.", "forms": {"A": {"r2SCAN_energy_eV": 0.0, "is": "He between the sites. Nearest to the guest are 6 Ag at 2.29 Å."}, "B": {"r2SCAN_energy_eV": 0.16, "is": "He between the sites. Nearest to the guest are 4 Ag at 2.14 to 2.16 Å."}}, "hops": [{"hop": 1, "between": ["A", "B"], "largest_moves": "He by 1.8 Å", "r2SCAN_energies_along_it_eV": [0.0, 0.03, 0.1, 0.18, 0.17, 0.16], "is_the_highest": true}], "a_sequence_of_hops_that_repeats": [1, 1], "at_the_highest_saddle": "Nearest to the guest are 3 Ag at 2.10 Å and 1 Ag at 2.42 Å."}, "r2SCAN_as_relaxed_by_sites_in_the_supercell_eV": {"108": 0.18}, "structures": {"about": "The cells are the host's r²SCAN ones. The atoms are those within 4.5 Å of the guest, in Å from it, as r²SCAN relaxed them. The saddle needn't lie beside the lowest form.", "space_group": "Fm-3m (225)", "conventional_cell_ang": [[4.104, 0.0, 0.0], [0.0, 4.104, 0.0], [0.0, 0.0, 4.104]], "supercell_ang": [[0.0, -12.311, 0.0], [-12.311, 0.0, 0.0], [0.0, 0.0, -12.311]], "lowest_form": ["He 0.00 0.00 0.00", "Ag 0.00 0.00 2.29", "Ag 2.29 0.00 -0.01", "Ag 0.00 2.29 -0.01", "Ag 0.00 -2.29 -0.01", "Ag -2.29 0.00 -0.01", "Ag 0.00 0.00 -2.29", "Ag 2.04 2.04 2.03", "Ag 2.04 -2.04 2.03", "Ag -2.04 2.04 2.03", "Ag -2.04 -2.04 2.03", "Ag 2.04 2.04 -2.05", "Ag 2.04 -2.04 -2.05", "Ag -2.04 2.04 -2.05", "Ag -2.04 -2.04 -2.05"], "highest_saddle": ["He 0.00 0.00 0.00", "Ag -0.94 -0.94 1.63", "Ag 1.63 -0.93 -0.94", "Ag -0.93 1.63 -0.94", "Ag 1.40 1.40 1.40", "Ag -0.73 -2.79 -0.74", "Ag -2.79 -0.74 -0.74", "Ag -0.73 -0.73 -2.80", "Ag -2.78 1.30 1.30", "Ag 1.30 -2.78 1.30", "Ag 1.30 1.31 -2.78", "Ag -0.74 1.32 3.36", "Ag 1.32 -0.74 3.36", "Ag -0.74 3.36 1.31", "Ag 3.36 -0.74 1.31", "Ag 1.32 3.36 -0.75", "Ag 3.36 1.32 -0.75", "Ag -2.86 -2.86 1.30", "Ag 1.30 -2.86 -2.86", "Ag -2.86 1.30 -2.86"]}, "warnings_in_any_run_including_those_set_aside": {"cutoff_below_recommended": "The cutoff of 520 eV is below the recommended 700 eV."}, "run_times": ["a stretch of the search, which is many r²SCAN relaxations and elastic bands, in our DFT code (109 atoms): 6,029 s on 32 vCPUs (AMD EPYC).", "r²SCAN single point, at the higher cutoff and on the finer mesh, in our DFT code, 3 runs (109 atoms): 378 to 476 s each on 16 vCPUs (AMD EPYC)."]}